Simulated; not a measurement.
{"material": "amorphous W₆₄Fe₁₈P₁₁N₇", "nominal_atomic_percent": {"Fe": 18.0, "N": 7.0, "P": 11.0, "W": 64.0}, "how_its_cells_were_made": "The learned potential PET-OMat-S 1.0 cooled 6 melts of about 100 atoms (starting temperature 4200 to 4500 K) at 91 to 98 K/ps, with its pressure corrected to DFT's, to 45% of their starting temperature, and then to 300 K in a few ps. VASP, in r²SCAN at one k-point, with collinear spin from a ferromagnetic start, then relaxed each glass's atoms and volume at 0 K. Springs keep nitrogen atoms from pairing while a cell is hot, so a real melt might lose that nitrogen as gas. So fast a quench leaves more disorder than a real glass has, and the composition may really crystallise or unmix.", "cell": "Number 5 of 6. One cell's values scatter about the glass's.", "atoms_in_the_cell": {"Fe": 18, "N": 7, "P": 11, "W": 64}, "structure": {"method": "A learned potential's quench, relaxed in r²SCAN by VASP.", "cubic_cell_side_angstrom": 11.276, "positions_angstrom": {"Fe": [[7.13, 9.45, 1.01], [2.76, 6.48, 8.2], [4.29, 8.84, 4.45], [5.61, 10.92, 2.39], [9.88, 10.17, 1.92], [9.6, 5.7, 2.24], [11.06, 3.5, 7.27], [3.42, 1.12, 6.5], [0.25, 0.29, 9.96], [10.31, 1.54, 5.98], [7.48, 9.37, 7.13], [11.05, 0.84, 0.95], [1.51, 5.07, 10.85], [0.53, 7.77, 10.14], [5.03, 7.16, 9.15], [2.85, 7.68, 10.4], [1.6, 11.08, 2.46], [6.96, 2.27, 8.67]], "N": [[3.54, 8.41, 8.74], [0.19, 8.75, 8.49], [9.38, 3.83, 11.02], [7.08, 5.11, 8.82], [1.57, 2.02, 9.49], [2.01, 8.18, 0.77], [2.44, 7.12, 6.18]], "P": [[7.87, 4.14, 2.39], [7.74, 11.12, 8.66], [4.56, 2.32, 8.1], [6.4, 1.18, 3.96], [10.91, 9.67, 0.01], [6.37, 4.71, 5.94], [5.96, 8.69, 2.76], [3.4, 10.19, 6.11], [8.03, 0.34, 1.38], [9.92, 10.61, 5.41], [2.32, 9.65, 3.93]], "W": [[3.8, 0.74, 1.11], [8.1, 10.61, 3.8], [5.34, 7.52, 0.4], [11.11, 3.12, 10.02], [8.98, 10.79, 10.59], [8.54, 3.39, 6.49], [0.9, 1.22, 7.79], [9.14, 7.98, 0.3], [7.19, 6.52, 2.1], [6.69, 8.02, 4.97], [6.13, 0.33, 10.76], [5.72, 10.66, 5.37], [2.38, 3.63, 8.47], [3.2, 0.74, 9.52], [10.95, 6.48, 4.21], [0.77, 4.87, 1.97], [9.57, 7.75, 8.72], [4.75, 6.52, 3.19], [1.12, 10.87, 5.74], [4.32, 6.37, 5.89], [2.89, 6.43, 1.43], [5.48, 11.27, 7.98], [3.65, 9.06, 1.86], [10.17, 3.14, 1.67], [0.22, 7.63, 1.64], [9.96, 5.75, 6.65], [8.92, 4.47, 8.89], [4.43, 9.65, 10.26], [1.48, 2.4, 5.44], [7.3, 6.4, 10.34], [3.92, 5.24, 10.39], [4.97, 8.72, 7.23], [7.98, 0.58, 6.37], [10.34, 10.29, 7.71], [8.25, 5.6, 4.61], [5.23, 4.71, 8.24], [8.92, 8.1, 3.09], [1.85, 2.29, 0.23], [8.19, 2.24, 10.88], [7.04, 8.89, 9.56], [9.24, 8.23, 5.82], [1.5, 2.26, 2.81], [4.01, 1.77, 3.81], [6.02, 2.26, 6.09], [3.84, 3.72, 6.07], [0.32, 5.6, 8.7], [10.23, 5.67, 11.04], [10.74, 3.88, 4.49], [4.9, 2.75, 10.52], [2.58, 4.57, 3.9], [2.19, 7.23, 4.07], [0.61, 7.93, 6.67], [8.4, 2.45, 4.05], [10.56, 0.93, 3.51], [5.89, 4.66, 0.86], [6.3, 2.16, 1.72], [7.19, 6.68, 7.36], [3.65, 3.64, 1.71], [9.5, 1.59, 8.56], [11.22, 9.13, 3.93], [5.59, 4.1, 3.76], [2.05, 9.82, 8.27], [1.48, 5.25, 6.2], [1.94, 10.22, 0.13]]}}, "density": {"method": "The volume that VASP's r²SCAN gave after the learned potential's quench.", "known_error": "Against 31 measured amorphous metals it was 3% high on average, and its root-mean-square error in a change was 9%.", "g_per_cm3": 15.3}}